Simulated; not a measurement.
{"formula": "LiAcPt2Sn2", "space_group": "P-3m1", "property": "orbital make-up of the electronic states", "method": {"name": "r²SCAN, with Löwdin's projections of the states", "program": "our DFT code", "known_error": "In our tests on 61 crystals, our DFT code and VASP agreed within 0.05 eV on a centre and 1 point on a share nine times in ten, but another choice of orbitals often changes a share by 10 to 60% of itself, and typically moves a centre by 0.1 eV, or by 0.3 for an early metal's d and 0.7 for a metal's p."}, "notes": ["Our DFT code projects the states on free atoms' orbitals, made orthogonal by Löwdin's method, and our own script averages over energy, so counts and shares are approximate.", "A shell's centre is the mean energy of the middle 80% of its filled states, over all its element's atoms, and its marks are the means around their 10% and 90% points. Its count includes its share of the bonds, so a formally empty shell has one too.", "Energies are from the Fermi level, and states are counted down to −12 eV, or −17 for Ac 6d, Sn 5s and Sn 5p. A shell may have gaps between its marks, so its centre is a mean and needn't be a level. Weight in a distant band can pull a mark far out, and the centre too.", "Densities of states are of both spins, and are converged to about 5%, except beside narrow peaks and in dips. Those at the Fermi level are averaged over about 0.1 eV, so beside a steep edge they take in its tail.", "The rest of the states lies in shells that aren't named, such as most elements' outer s, or in no orbital, as between the atoms. Most metals' empty p shells aren't projected on, so their neighbours' counts and shares take in part of that weight.", "The d shell of Ac is wide enough to take in part of the neighbours' states, so its weight in the filled states and at the Fermi level can be too high.", "The f shell of Ac is empty in the free atom, so its count is mixed in from other states, and its weight in the filled states and at the Fermi level depends much on the projection.", "These states are calculated without spin–orbit coupling, which would split Pt 5d and Sn 5p."], "values": {"filled_shells": {"Ac 6d": {"electrons_per_atom": 2.1, "centre_eV": -2.58, "lower_mark_eV": -7.0, "upper_mark_eV": -0.3}, "Ac 5f": {"electrons_per_atom": 0.4, "centre_eV": -2.73, "lower_mark_eV": -7.3, "upper_mark_eV": -0.4}, "Pt 5d": {"electrons_per_atom": 9.1, "centre_eV": -3.38, "lower_mark_eV": -4.6, "upper_mark_eV": -2.1}, "Sn 5s": {"electrons_per_atom": 1.4, "centre_eV": -7.83, "lower_mark_eV": -9.5, "upper_mark_eV": -2.6}, "Sn 5p": {"electrons_per_atom": 2.8, "centre_eV": -3.17, "lower_mark_eV": -6.0, "upper_mark_eV": -0.4}}, "states_at_the_fermi_level_per_eV_per_atom": 0.52, "mean_states_per_eV_per_atom_in_ranges_from_the_fermi_level": {"−1.5 to 0 eV": 0.47, "−0.3 to 0 eV": 0.52, "0 to 0.3 eV": 0.47, "0 to 1.5 eV": 0.38}, "shares_at_the_fermi_level_percent": {"Sn 5p": 43, "Ac 6d": 24, "Pt 5d": 18, "Ac 5f": 3, "Sn 5s": 2, "the rest": 10}, "states_at_the_fermi_level_per_eV_per_atom_of_its_element": {"Ac 6d": 0.75, "Ac 5f": 0.1, "Pt 5d": 0.28, "Sn 5s": 0.031, "Sn 5p": 0.67}}, "structure": {"cell": {"a": 4.597, "c": 7.374}, "sites": [["Li", "1a", 0, 0, 0], ["Ac", "1b", 0, 0, 0.5], ["Pt", "2d", "1/3", "2/3", 0.2077], ["Sn", "2d", "1/3", "2/3", 0.8293]], "relaxed_in": "r²SCAN", "starting_structure": "a calculated one from the Alexandria database"}, "ground_state": {"method": "r²SCAN", "program": "our DFT code", "energy_above_hull_meV_per_atom": 0, "magnetic_order": "none"}, "notes_on_the_results": {"notes": ["Within 1.5 eV of the Fermi level the density of states, per eV and atom and averaged over about 0.1 eV, is highest (0.60) at −0.65 eV. Within 1.5 eV of the Fermi level it is lowest (0.32) at the upper end of that range."]}, "run_times": {"this_property": ["Our DFT code, r²SCAN single point with density of states (6 atoms, 405 k-points, 2,601-point k-mesh for the density of states): 23 s on 16 vCPUs (Intel Xeon)."]}}